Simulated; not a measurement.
{"material": "amorphous Si₅₄B₂₇Zn₁₄Ca₅ oxide", "family": "silicate glasses and oxynitrides", "design": {"base": "Si", "second": "Zn", "second_percent": 14, "third": "B", "third_percent": 27, "fourth": "Ca", "fourth_percent": 5, "nitrogen": 0}, "nominal_atomic_percent": {"B": 10.09, "Ca": 1.87, "O": 62.62, "Si": 20.19, "Zn": 5.23}, "method": "One cell of this glass, which learned potentials quenched from the melt and DFT then relaxed. One cell's values scatter about the glass's. Springs kept the hot anions from pairing. So fast a quench leaves more disorder than a real glass has, and the composition may really crystallise or unmix. VASP then calculated the cells in r²SCAN+rVV10 at one k-point, without spin. A cell counts as relaxed if no force is over 0.15 eV/Å. A learned potential proposes how the ions follow a strain or a field, and directions in which it slides are pinned. That can leave one cell's modulus a fifth too high. The moduli are Voigt's averages, an upper bound. Neighbours are counted within 1.32 times the cation's usual distance to its three nearest anions, and their means are over the cations. The mean bond length averages each kind of bond's median. The formation energy is from the elements' crystals and molecules, whose runs had their own cutoff and k-meshes, with no correction. The electrons' responses are plain r²SCAN's. The spectrum is of independent electrons on a finer mesh, with the empty bands raised by HSE06's shift. Tauc's line is fitted where α is 30,000 to 200,000 per cm, and no gap is given where it ends well below the cells' lowest transitions. The index is at 633 nm, from ε∞ in a finite field, with that spectrum's dispersion.", "check_against_measurements": {"summary": "Against measurements on dense films and bulk glasses of oxides and oxynitrides, this method's mean error, and its root-mean-square error in a change, were: density 1% low and 5% (45 cases); Young's modulus 18% low and 21% (29 cases); index 1% high and 3% (34 cases); dielectric constant κ 3% low and 37% (76 cases); Tauc gap 13% low and 23% (31 cases, and 1 with no value). Over amorphous materials of all sorts, they were 1% high and 2% for 50 bond lengths, and 1% high and 13% for 53 coordination numbers. No formation energy or thermal conductivity was compared.", "properties": {"density": {"bar": "met", "least_change_taken_as_resolved": "12%"}, "Young's modulus": {"bar": "missed, with an error in a change of 21% (23% among films), against a bar of 11% and 64% for predicting no change", "least_change_taken_as_resolved": "26%"}, "refractive index": {"bar": "missed, with an error in a change of 4.1% among films, against a bar of 3.5% and 19% for predicting no change", "least_change_taken_as_resolved": "7%"}, "dielectric constant κ": {"bar": "missed, with an error in a change of 37% (45% among films), against a bar of 15% and 90% for predicting no change", "least_change_taken_as_resolved": "57%"}, "Tauc gap": {"bar": "missed, with an error in a change of 23%, against a bar of 9% and 39% for predicting no change", "least_change_taken_as_resolved": "26%"}, "mean bond length": {"bar": "missed, with an error in a change of 2.7% among films, against a bar of 2% and 22% for predicting no change", "least_change_taken_as_resolved": "4%"}, "mean coordination number": {"bar": "missed, with an error in a change of 13% (15% among films), against a bar of 10% and 69% for predicting no change", "least_change_taken_as_resolved": "17%"}}}, "caution": "Some of these results are doubtful; see the notes after them.", "atoms_in_the_cell": {"B": 10, "Ca": 2, "O": 62, "Si": 20, "Zn": 5}, "density_g_per_cm3": 2.286, "youngs_modulus_gpa": 48.613, "mean_coordination": 3.892, "mean_bond_length_angstrom": 1.681, "formation_energy_ev_per_atom": -2.728, "bulk_modulus_gpa": 30.614, "shear_modulus_gpa": 19.676, "failures": [], "structure_from_the_learned_potential": {"cubic_cell_side_angstrom": 11.449, "positions_angstrom": {"B": [[10.051, 6.725, 3.682], [1.762, 2.229, 9.677], [3.123, 10.964, 0.8], [5.102, 0.498, 6.736], [5.064, 10.177, 2.188], [5.043, 2.814, 7.625], [8.587, 4.838, 4.531], [9.173, 11.032, 4.481], [1.212, 8.676, 5.779], [10.424, 8.819, 4.736]], "Ca": [[2.14, 4.329, 7.462], [9.571, 4.783, 7.738]], "O": [[7.508, 0.916, 9.837], [8.764, 10.262, 10.858], [7.038, 4.401, 0.673], [5.483, 6.351, 1.551], [5.924, 2.673, 8.631], [7.735, 9.63, 1.734], [10.37, 9.721, 1.399], [4.682, 1.828, 6.776], [6.24, 8.923, 7.121], [9.749, 4.987, 0.258], [7.811, 11.226, 4.174], [1.139, 1.567, 10.682], [2.769, 0.773, 1.158], [10.2, 0.306, 3.675], [7.622, 4.35, 3.614], [3.417, 5.686, 5.687], [9.655, 2.753, 2.654], [0.16, 9.442, 5.124], [3.604, 6.881, 3.293], [0.928, 1.419, 5.938], [5.581, 0.016, 5.56], [8.811, 6.076, 9.561], [0.231, 1.303, 1.747], [10.277, 7.596, 11.332], [2.032, 3.239, 1.021], [0.034, 3.617, 7.231], [9.395, 9.561, 4.301], [4.98, 11.167, 7.825], [9.571, 11.348, 5.852], [2.218, 10.142, 0.181], [6.537, 9.923, 9.519], [5.286, 3.888, 2.547], [10.219, 7.285, 2.464], [5.205, 8.844, 2.544], [2.621, 3.307, 9.905], [5.507, 11.16, 3.001], [6.92, 7.859, 4.748], [8.78, 10.658, 8.286], [1.644, 7.959, 10.309], [11.364, 5.901, 9.702], [2.086, 5.53, 11.123], [4.242, 8.836, 8.925], [7.931, 1.479, 7.307], [4.365, 10.482, 1.065], [9.116, 0.523, 1.33], [5.814, 6.336, 6.617], [4.371, 4.352, 0.173], [0.975, 8.133, 1.382], [4.334, 8.139, 5.511], [6.421, 1.986, 3.973], [1.766, 7.683, 4.993], [10.504, 1.189, 7.874], [8.383, 3.355, 9.108], [10.331, 7.451, 4.815], [4.47, 4.093, 7.431], [1.586, 1.947, 8.364], [3.48, 7.85, 0.811], [2.207, 6.274, 8.487], [5.509, 4.139, 5.118], [1.524, 9.015, 6.996], [8.58, 4.747, 5.816], [9.575, 5.458, 3.705]], "Si": [[2.81, 4.11, 11.346], [1.477, 1.709, 0.84], [5.452, 9.664, 8.347], [1.452, 6.383, 9.899], [6.339, 0.407, 4.188], [9.187, 0.429, 7.317], [6.22, 3.559, 3.81], [7.884, 10.784, 9.648], [10.005, 6.162, 10.634], [5.57, 4.753, 1.203], [2.118, 8.532, 0.311], [0.316, 2.029, 7.284], [7.451, 2.113, 8.752], [3.271, 7.125, 4.848], [5.912, 7.862, 5.963], [10.131, 1.302, 2.326], [4.45, 7.482, 2.036], [4.887, 5.105, 6.204], [8.924, 10.389, 1.009], [10.813, 8.193, 1.276]], "Zn": [[8.974, 4.288, 1.854], [0.104, 0.027, 5.126], [2.727, 8.196, 8.161], [7.512, 8.956, 3.412], [7.974, 4.559, 10.516]]}}, "structure_relaxed_by_dft": {"cubic_cell_side_angstrom": 11.454, "positions_angstrom": {"B": [[10.057, 6.737, 3.689], [1.764, 2.239, 9.673], [3.132, 10.965, 0.799], [5.098, 0.481, 6.757], [5.079, 10.176, 2.189], [5.029, 2.808, 7.63], [8.588, 4.851, 4.54], [9.176, 11.039, 4.478], [1.219, 8.69, 5.783], [10.434, 8.829, 4.732]], "Ca": [[2.122, 4.338, 7.427], [9.568, 4.801, 7.751]], "O": [[7.498, 0.911, 9.828], [8.774, 10.277, 10.865], [7.048, 4.384, 0.678], [5.501, 6.345, 1.54], [5.941, 2.693, 8.613], [7.742, 9.639, 1.743], [10.379, 9.736, 1.398], [4.65, 1.806, 6.809], [6.268, 8.919, 7.122], [9.738, 4.994, 0.262], [7.819, 11.243, 4.168], [1.152, 1.567, 10.68], [2.758, 0.764, 1.169], [10.212, 0.313, 3.675], [7.621, 4.344, 3.63], [3.421, 5.697, 5.684], [9.651, 2.765, 2.656], [0.169, 9.458, 5.113], [3.622, 6.875, 3.287], [0.906, 1.446, 5.929], [5.6, 0.018, 5.581], [8.808, 6.09, 9.564], [0.222, 1.316, 1.737], [10.261, 7.606, 11.344], [2.038, 3.238, 1.014], [0.009, 3.634, 7.242], [9.396, 9.564, 4.297], [4.991, 11.147, 7.844], [9.573, 11.352, 5.852], [2.233, 10.136, 0.176], [6.554, 9.905, 9.524], [5.285, 3.9, 2.558], [10.228, 7.314, 2.477], [5.219, 8.836, 2.534], [2.632, 3.312, 9.903], [5.511, 11.143, 3.026], [6.944, 7.834, 4.751], [8.782, 10.664, 8.286], [1.657, 7.957, 10.294], [11.364, 5.905, 9.722], [2.091, 5.532, 11.124], [4.26, 8.794, 8.913], [7.933, 1.483, 7.304], [4.381, 10.494, 1.067], [9.113, 0.53, 1.338], [5.813, 6.334, 6.638], [4.381, 4.346, 0.175], [0.974, 8.128, 1.363], [4.362, 8.144, 5.504], [6.408, 1.986, 3.978], [1.795, 7.72, 4.982], [10.503, 1.189, 7.875], [8.399, 3.352, 9.121], [10.347, 7.458, 4.825], [4.446, 4.085, 7.431], [1.572, 1.974, 8.357], [3.48, 7.838, 0.807], [2.192, 6.261, 8.473], [5.511, 4.136, 5.139], [1.496, 9.006, 7.015], [8.586, 4.771, 5.828], [9.561, 5.476, 3.696]], "Si": [[2.819, 4.112, 11.345], [1.476, 1.709, 0.836], [5.468, 9.642, 8.354], [1.453, 6.375, 9.893], [6.342, 0.405, 4.201], [9.188, 0.428, 7.315], [6.215, 3.559, 3.824], [7.889, 10.783, 9.65], [10.001, 6.172, 10.643], [5.579, 4.746, 1.205], [2.123, 8.527, 0.298], [0.3, 2.044, 7.284], [7.459, 2.118, 8.751], [3.291, 7.134, 4.842], [5.935, 7.853, 5.97], [10.132, 1.311, 2.33], [4.464, 7.475, 2.024], [4.882, 5.106, 6.218], [8.93, 10.402, 1.011], [10.815, 8.203, 1.276]], "Zn": [[8.952, 4.302, 1.862], [0.106, 0.033, 5.125], [2.698, 8.217, 8.193], [7.513, 8.954, 3.422], [7.972, 4.566, 10.519]]}}, "notes_on_the_results": {"known_limit": "Over the 6 cells of amorphous Si₅₄B₂₇Zn₁₄Ca₅ oxide, 3 of the 60 B atoms have only two neighbours. The learned potential's fast quench often leaves such atoms, so boron's coordination here, and the properties that depend on it, needn't be a real glass's."}, "run_times": ["melt and quench on the learned potential PET-MAD-S 1.6 (with VASP's single points, to correct its pressure), 6 runs (99 atoms): 3,650 to 5,333 s each on 4 vCPUs (AMD EPYC, Intel Xeon).", "r²SCAN+rVV10 relaxation in VASP, 6 runs (99 atoms): 586 to 1,508 s each on 16 vCPUs (AMD EPYC, Intel Xeon).", "r²SCAN response to a field in VASP, 4 runs (99 atoms): 874 to 3,391 s each on 16 vCPUs (AMD EPYC, Intel Xeon).", "r²SCAN+rVV10 force constants in VASP, 4 runs (99 atoms): 1,096 to 1,622 s each on 16 vCPUs (AMD EPYC, Intel Xeon).", "r²SCAN+rVV10 elastic constants in VASP, 6 runs (99 atoms): 1,411 to 2,518 s each on 16 vCPUs (AMD EPYC, Intel Xeon).", "HSE06 levels in VASP, 4 runs (99 atoms): 152 to 209 s each on 16 vCPUs (AMD EPYC, Intel Xeon).", "r²SCAN optical spectrum in VASP, 4 runs (99 atoms): 418 to 709 s each on 16 vCPUs (AMD EPYC, Intel Xeon).", "r²SCAN response to a field in VASP (again, by damped steps, as the Born charges had missed their sum rule) (99 atoms): 2,619 s on 16 vCPUs (AMD EPYC)."]}